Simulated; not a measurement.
{"formula": "CrPd12Al3", "space_group": "P4/mmm", "property": "electric field gradients and quadrupole couplings", "method": {"name": "r²SCAN", "program": "our DFT code", "known_error": "In our tests on 74 crystals, none a known magnet or with a U, 83 quadrupole couplings lay typically 10% from the measured ones, but small ones can be far off, and in four salts with nearly degenerate d orbitals Fe's Mössbauer splittings were mostly 1.6 to 3 times too large."}, "notes": ["The gradients are for atoms at rest. Vzz is the tensor's principal value of largest size. A coupling is the size of eQVzz/h, for the isotope's tabulated quadrupole moment Q (Stone, IAEA, INDC(NDS)-0833, 2021). A site's number counts its element's sites in the structure's order.", "The gradients are those of the magnetic state, whose order, uneven filling of the orbitals or slight distortion can give a site a gradient or an asymmetry that the structure's symmetry forbids. Where it makes a site's atoms differ, the largest is given. An NQR line leaves out the hyperfine field of that order, which would split it.", "The remaining notes are on the crystal's structure and ground state.", "r²SCAN puts the magnetic metals Cr, Fe and Co too low in energy beside many of their compounds, so one that has been made can seem unstable, most of all where that element is among its competing phases.", "r²SCAN can give a metal moments that are too large, or that the real one lacks, and can choose the wrong order."], "caution": "Some of these results are doubtful; see the notes after them.", "values": {"sites": {"Cr": {"Vzz_1e21_V_per_m2": 0.92, "asymmetry": 0.0, "isotope": "53Cr", "quadrupole_coupling_size_MHz": 3.33, "highest_NQR_line_MHz": 1.66}, "Pd1": {"Vzz_1e21_V_per_m2": -3.96, "asymmetry": 0.0, "isotope": "105Pd", "quadrupole_coupling_size_MHz": 63.2, "highest_NQR_line_MHz": 19.0}, "Pd2": {"Vzz_1e21_V_per_m2": -4.55, "asymmetry": 0.0, "isotope": "105Pd", "quadrupole_coupling_size_MHz": 72.6, "highest_NQR_line_MHz": 21.8}, "Pd3": {"Vzz_1e21_V_per_m2": -4.39, "asymmetry": 0.0, "isotope": "105Pd", "quadrupole_coupling_size_MHz": 70.0, "highest_NQR_line_MHz": 21.0}, "Pd4": {"Vzz_1e21_V_per_m2": -3.77, "asymmetry": 0.05, "isotope": "105Pd", "quadrupole_coupling_size_MHz": 60.2, "highest_NQR_line_MHz": 18.1}, "Pd5": {"Vzz_1e21_V_per_m2": -4.8, "asymmetry": 0.07, "isotope": "105Pd", "quadrupole_coupling_size_MHz": 76.6, "highest_NQR_line_MHz": 23.0}, "Al1": {"Vzz_1e21_V_per_m2": 0.0}, "Al2": {"Vzz_1e21_V_per_m2": -0.07, "asymmetry": 0.0, "Vzz_axis": "along c", "isotope": "27Al", "quadrupole_coupling_size_MHz": 0.245, "highest_NQR_line_MHz": 0.074}}}, "structure": {"cell": {"a": 3.884, "c": 15.448}, "sites": [["Cr", "1a", 0, 0, 0], ["Pd", "1c", 0.5, 0.5, 0], ["Pd", "1d", 0.5, 0.5, 0.5], ["Pd", "2h", 0.5, 0.5, 0.2502], ["Pd", "4i", 0, 0.5, 0.1266], ["Pd", "4i", 0, 0.5, 0.3752], ["Al", "1b", 0, 0, 0.5], ["Al", "2g", 0, 0, 0.2529]], "relaxed_in": "r²SCAN", "starting_structure": "a calculated one from the Alexandria database"}, "ground_state": {"method": "r²SCAN", "program": "our DFT code", "energy_above_hull_meV_per_atom": 36, "magnetic_order": "antiferromagnetic"}, "notes_on_the_results": {"notes": ["At Al2, a coarser mesh of k-points changes the gradient by 19%.", "By Löwdin's projections, Al2's p orbital along the axis of Vzz holds 0.70 electrons, and the two across it 0.68 each on average. These counts move charge from anions to cations, so they compare only between sites with like neighbours, and to about 0.03 electron. In our tests an imbalance of under 0.2 electron followed the gradient poorly.", "At Al1, Vzz is under 0.005 in size, and is counted as zero.", "The gradient at Pd1, Pd2, Pd3, Pd4 and Pd5 is what is left of large parts that cancel. In our repeats of gradients over 0.3 × 10²¹ V/m² that passed our other checks, our DFT code's and VASP's sizes differed by over a quarter at 3 of 36 sites of Pd and 12 of 55 of Pt.", "At Cr, Pd1, Pd2, Pd3, Pd4 and Pd5, a coarser mesh of k-points may change the gradient by up to a quarter, or by 0.04 × 10²¹ V/m² where it is small."]}, "run_times": {"this_property": ["Our DFT code, r²SCAN single point with electric field gradients, 2 runs (32 atoms, spin-polarised): 70 s (256 k-points) and 97 s (128 k-points) on 16 vCPUs.", "Our DFT code, r²SCAN single point (32 atoms, 400 k-points, spin-polarised): 4.5 min on 16 vCPUs (Intel Xeon).", "Together these used 2.0 vCPU-hours."]}}